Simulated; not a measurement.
{"formula": "Cu3CdTi4O12", "space_group": "Im-3", "property": "lattice thermal conductivity", "of": {"temperature_K": 600}, "method": {"name": "the phonons' Boltzmann equation with three-phonon, four-phonon and isotope scattering but none by spins, and wave-like tunnelling between branches, on forces from r²SCAN", "program": "The DFT code, phono3py 4.13 and FourPhonon 1.3, with our own scripts for the force constants", "known_error": "In our tests near 300 K, some in PBEsol, crystals that were too anharmonic for this method or had imaginary modes came out at 0.3 to 4 times the measured value."}, "notes": ["The forces are those of the antiferromagnetic state that was calculated, at 0 K. Heat that the spins carry is left out, and so is their scattering of phonons. That scattering would lower the lattice's part, above all where the spins are disordered. In our test at 300 K, MnF₂, MnO and MnTe, and NiO and Fe₂O₃ with a U, came out at 0.7 to 1.4 times their measured conductivities, but Cr₂O₃ at 3.4 times.", "Wavevectors q are in the reciprocal axes of the conventional cell.", "The remaining notes are on the crystal's structure and ground state.", "r²SCAN can choose the wrong magnetic order, or give one to a crystal that really has none."], "caution": "Some of these results are doubtful; see the notes after them.", "values": {"conductivity_W_per_m_K": null}, "structure": {"cell": {"a": 7.384}, "sites": [["Cu", "6b", 0, 0.5, 0.5], ["Cd", "2a", 0, 0, 0], ["Ti", "8c", 0.25, 0.25, 0.25], ["O", "24g", 0, 0.1782, 0.3047]], "relaxed_in": "r²SCAN", "starting_structure": "a measured one from the Crystallography Open Database"}, "ground_state": {"method": "r²SCAN", "program": "dft", "energy_above_hull_meV_per_atom": 32, "magnetic_order": "antiferromagnetic"}, "notes_on_the_results": {"notes": ["The conductivity isn't settled, since at 600 K the calculated widths of its phonons are on average 9.7% of their frequencies, and we trust this perturbation theory only up to 8%. The fitted force constants give no imaginary phonon.", "The solution itself came to 2.52 W/(m K), as a mean over directions. That and the figures below may be far off, and count as no values. In our tests, crystals that were too anharmonic mostly came out at 0.4 to 0.9 times their measured conductivities, but CuI at 4 times. The force constants were fitted to the forces in 26 randomly displaced supercells, with Born charges found by perturbation theory with PBEsol+U, on the crystal as relaxed in that, with a U of 7 eV on Cu.", "The heat capacity is 3.84 MJ/(m³ K). In displacements as large as classical thermal motion's, the cubic forces are 21% of the harmonic ones. The strongest bonds set that figure, which says little of a loosely held atom. Over all the modes, most of which carry little heat, the phonons' widths are on average 9.7% of their frequencies. Four-phonon collisions make 27% of the scattering of those that carry the heat.", "Half of the heat is carried by phonons below 190 cm⁻¹, and nine tenths below 347, in a spectrum that reaches 756. Half is carried by free paths of over 0.98 nm, in modes that hold 7.4% of the heat capacity. Half is carried by phonons that are faster than 2.8 km/s, and half by those that live longer than 0.29 ps. These medians follow whichever modes still carry the heat, so more scattering can raise them.", "By frequency, in steps of 50 cm⁻¹ from zero, the shares of the heat are 6, 13, 17, 21, 18, 8, 7, 4 and 2%, with 3% above 450. By branch, counted from the lowest at each wavevector, the first 6 carry 6, 3, 6, 3, 6 and 7%, and the other 54 together 69%.", "These are the 8 modes with the largest shares of the heat on this mesh of 343 wavevectors, each with its number of equivalent wavevectors, its frequency, speed and lifetime, and their joint share: branch 3 at q = (1/7, 1/7, 0), ×12, 68 cm⁻¹, 5.1 km/s, 1.8 ps, 5.5%; branch 1 at q = (1/7, 1/7, 0), ×12, 36 cm⁻¹, 3.5 km/s, 2.4 ps, 3.4%; branch 6 at q = (2/7, 1/7, 1/7), ×24, 123 cm⁻¹, 4.5 km/s, 0.77 ps, 2.8%; branch 17 at q = (2/7, 1/7, 1/7), ×24, 190 cm⁻¹, 7.5 km/s, 0.26 ps, 2.0%; branch 15 at q = (3/7, 2/7, 1/7), ×24, 197 cm⁻¹, 5.5 km/s, 0.25 ps, 1.1%; branch 1 at q = (2/7, 0, 0), ×6, 48 cm⁻¹, 2.8 km/s, 2.7 ps, 1.0%; branch 14 at q = (3/7, 1/7, 2/7), ×24, 179 cm⁻¹, 4.2 km/s, 0.40 ps, 1.0%; branch 2 at q = (1/7, 1/7, 0), ×12, 40 cm⁻¹, 3.6 km/s, 0.65 ps, 1.0%. The modes nearest Γ also stand for the longer waves that the mesh misses, so their shares, and those of the lowest frequencies, depend on the mesh. The four-phonon rates are sampled at random, so the lifetime and share of a mode that is scattered mostly that way can be far off.", "It would be 20% higher without four-phonon scattering, 4% higher with one isotope of each element, and the same by relaxation times. Tunnelling between modes gives 56% of it, or 1.4 W/(m K), which is left out of the shares of the heat above. Our own correction for the longest sound waves, which phono3py's mesh samples poorly, gives 2% of the conductivity. In grains of 100 nm, whose walls scatter every phonon, it is 2.50 W/(m K), or 99% as much. That includes 1.4 W/(m K) of tunnelling, which was calculated again with the walls' scattering added to the modes' widths. Of the heat in those grains, tunnelling aside, half is carried below 190 cm⁻¹ and nine tenths below 349, and the lowest three branches carry 14%. Tunnelling isn't calculated again for the mean values without four-phonon scattering and with one isotope of each element, but is held at 1.4 W/(m K).", "By the fitted force constants, the lowest optical mode at Γ is 65 cm⁻¹, with 68% of its kinetic energy on Cd, 13% on O and 12% on Cu; and the lowest mode of the waves that double the cell, at N, is 64 cm⁻¹, moving the atoms mostly across the wavevector, with 92% of its kinetic energy on Cd. A mode can be low because its atoms are heavy, so these shares needn't show which atom is held most loosely.", "At 600 K its phonons are strongly damped. Heat then also shifts their frequencies, which is left out, and can change the value by a third or more.", "A separate calculation of its harmonic spectrum, by frozen waves, found no imaginary mode at its own wavevectors.", "The remaining notes are on the crystal's structure and ground state.", "Without a U, the gap in r²SCAN of a compound with moments on an open d shell can be several times too narrow."]}, "run_times": {"this_property": ["Drawing of randomly displaced supercells: 4 s on 4 vCPUs (AMD EPYC).", "r²SCAN single point, 30 runs (spin-polarised): from 44 s (120 atoms, 6 k-points) to 5.8 min (200 atoms, 12 k-points) on 16 vCPUs (AMD EPYC), summing to 56 min.", "PBEsol+U single point, 2 runs (40 atoms, 3×3×3 k-mesh, spin-polarised): 18 to 21 s each on 4 vCPUs (Intel Xeon).", "PBEsol+U single point (40 atoms, 5×5×5 k-mesh, spin-polarised): 26 s on 16 vCPUs (Intel Xeon).", "PBEsol+U search for the lowest filling of the orbitals (40 atoms, 2×2×2 k-mesh, spin-polarised, light settings): 48 s on 4 vCPUs (Intel Xeon).", "PBEsol+U relaxation (40 atoms, 3×3×3 k-mesh, spin-polarised, 5 steps): 20 s on 16 vCPUs (Intel Xeon).", "PBEsol+U single point with band energies, 2 runs (40 atoms, 5×5×5 k-mesh, spin-polarised): 16 s (bands at 6 k-points) and 17 s (bands at 17 k-points) on 16 vCPUs (Intel Xeon).", "PBEsol+U DFPT permittivity and Born charges with their ground state (40 atoms, 54 k-points, further k-points of its own for the field's response, spin-polarised): 84 s on 16 vCPUs (AMD EPYC).", "phono3py and FourPhonon, phonon Boltzmann transport with three-phonon scattering and randomly sampled four-phonon processes, after a fit of force constants to given forces (20 atoms, 343 three-phonon q-points): 1.8 min on 16 vCPUs (AMD EPYC).", "Together these used 16 vCPU-hours."]}}